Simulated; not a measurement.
{"formula": "AuBiSb", "space_group": "P2_13", "property": "orbital make-up of the electronic states", "method": {"name": "r²SCAN+rVV10, with Löwdin's projections of the states", "program": "our DFT code", "known_error": "In our tests on 61 crystals, our DFT code and VASP agreed within 0.05 eV on a centre and 1 point on a share nine times in ten, but another choice of orbitals often changes a share by 10 to 60% of itself, and typically moves a centre by 0.1 eV, or by 0.3 for an early metal's d and 0.7 for a metal's p."}, "notes": ["Our DFT code projects the states on free atoms' orbitals, made orthogonal by Löwdin's method, and our own script averages over energy, so counts and shares are approximate.", "A shell's centre is the mean energy of the middle 80% of its filled states, over all its element's atoms, and its marks are the means around their 10% and 90% points. Its count includes its share of the bonds, so a formally empty shell has one too.", "Energies are from the Fermi level, and states are counted down to −12 eV, or −17 for Bi 6s, Bi 6p, Sb 5s and Sb 5p. A shell may have gaps between its marks, so its centre is a mean and needn't be a level. Weight in a distant band can pull a mark far out, and the centre too.", "Densities of states are of both spins, and are converged to about 5%, except beside narrow peaks and in dips. Those at the Fermi level are averaged over about 0.1 eV, so beside a steep edge they take in its tail.", "The rest of the states lies in shells that aren't named, such as most elements' outer s, or in no orbital, as between the atoms. Most metals' empty p shells aren't projected on, so their neighbours' counts and shares take in part of that weight.", "These states are calculated without spin–orbit coupling, which would split Au 5d, Bi 6p and Sb 5p."], "structure": {"cell": {"a": 6.815}, "sites": [["Au", "4a", 0.01, 0.01, 0.01], ["Bi", "4a", 0.3714, 0.3714, 0.3714], ["Sb", "4a", 0.6235, 0.6235, 0.6235]], "relaxed_in": "r²SCAN+rVV10", "starting_structure": "a calculated one from the Alexandria database"}, "values": {"filled_shells": {"Au 5d": {"electrons_per_atom": 9.5, "centre_eV": -5.27, "lower_mark_eV": -6.1, "upper_mark_eV": -4.0}, "Bi 6s": {"electrons_per_atom": 1.9, "centre_eV": -11.04, "lower_mark_eV": -12.4, "upper_mark_eV": -5.3}, "Bi 6p": {"electrons_per_atom": 3.2, "centre_eV": -3.11, "lower_mark_eV": -6.9, "upper_mark_eV": -0.7}, "Sb 5s": {"electrons_per_atom": 1.8, "centre_eV": -9.22, "lower_mark_eV": -11.5, "upper_mark_eV": -3.2}, "Sb 5p": {"electrons_per_atom": 3.4, "centre_eV": -3.15, "lower_mark_eV": -6.7, "upper_mark_eV": -0.6}}, "states_at_the_fermi_level_per_eV_per_atom": 0.45, "mean_states_per_eV_per_atom_in_ranges_from_the_fermi_level": {"−1.5 to 0 eV": 0.5, "−0.3 to 0 eV": 0.48, "0 to 0.3 eV": 0.38, "0 to 1.5 eV": 0.41}, "shares_at_the_fermi_level_percent": {"Sb 5p": 42, "Bi 6p": 32, "Au 5d": 11, "Sb 5s": 4, "Bi 6s": 4, "the rest": 7}, "states_at_the_fermi_level_per_eV_per_atom_of_its_element": {"Au 5d": 0.15, "Bi 6s": 0.048, "Bi 6p": 0.43, "Sb 5s": 0.054, "Sb 5p": 0.57}}, "ground_state": {"method": "r²SCAN+rVV10", "program": "our DFT code", "energy_above_hull_meV_per_atom": 0, "magnetic_order": "none"}, "notes_on_the_results": {"notes": ["Within 1.5 eV of the Fermi level the density of states, per eV and atom and averaged over about 0.1 eV, is highest (0.90) at −1.20 eV. It stays above half of that from −1.73 to −1.02 eV, which reaches beyond those 1.5 eV. Within 1.5 eV of the Fermi level it is lowest (0.23) at +0.80 eV."]}, "run_times": {"this_property": ["Our DFT code, r²SCAN+rVV10 single point with density of states (12 atoms, 5×5×5 k-mesh, 10×10×10 k-mesh for the density of states): 37 s on 16 vCPUs (AMD EPYC)."]}}